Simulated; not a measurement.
{"material": "amorphous Zr₆₃Ta₂₀La₁₇ oxide", "nominal_atomic_percent": {"La": 5.64, "O": 66.83, "Ta": 6.63, "Zr": 20.9}, "how_its_cells_were_made": "The learned potential PET-MAD-S 1.6 cooled 6 melts of about 98 atoms (starting temperature 3800 to 4200 K) at 83 to 92 K/ps, with its pressure corrected to DFT's, to 45% of their starting temperature, and then to 300 K in a few ps. VASP, in r²SCAN+rVV10 without spin, then relaxed each glass's atoms and volume at 0 K. Springs kept the hot anions from pairing. So fast a quench leaves more disorder than a real glass has, and the composition may really crystallise or unmix.", "cell": "Number 4 of 6. One cell's values scatter about the glass's.", "atoms_in_the_cell": {"La": 6, "O": 64, "Ta": 6, "Zr": 20}, "structure": {"method": "A learned potential's quench, last relaxed in r²SCAN+rVV10 by our DFT code.", "cubic_cell_side_angstrom": 10.992, "positions_angstrom": {"La": [[4.19, 10.98, 9.81], [7.74, 8.24, 9.84], [4.16, 8.27, 4.61], [9.55, 4.77, 4.18], [10.72, 10.67, 10.63], [1.64, 2.38, 2.59]], "O": [[3.62, 9.69, 7.94], [6.37, 6.61, 7.62], [8.82, 5.71, 1.59], [5.89, 2.8, 9.88], [2.78, 7.31, 10.54], [1.42, 8.86, 8.41], [1.26, 10.73, 1.68], [0.09, 4.39, 10.07], [5.47, 0.85, 8.02], [10.56, 6.86, 3.52], [6.29, 0.34, 0.17], [10.41, 1.9, 9.36], [7.88, 9.62, 5.36], [1.12, 6.07, 1.36], [9.52, 8.84, 0.88], [3.78, 10.33, 3.45], [10.96, 9.54, 4.01], [8.94, 1.15, 0.62], [5.11, 4.83, 4.47], [0.01, 0.38, 6.75], [10.13, 3.12, 2.25], [7.78, 3.27, 3.76], [10.53, 3.43, 5.75], [8.53, 1.04, 6.3], [10.23, 8.56, 6.3], [0.24, 6.17, 6.33], [5.89, 3.71, 1.66], [6.09, 7.28, 5.22], [3.83, 7.11, 7.05], [1.97, 8.18, 3.15], [4.12, 6.87, 2.47], [4.5, 9.58, 0.99], [7.09, 9.21, 7.76], [3.88, 1.53, 0.8], [6.63, 1.05, 2.86], [3.55, 2.4, 9.25], [1.4, 4.25, 4.07], [5.31, 2.1, 5.57], [2.09, 9.31, 5.58], [2.45, 6.4, 4.91], [1.64, 6.39, 8.52], [3.1, 1.18, 6.68], [1.02, 3.19, 7.65], [8.06, 3.38, 0.1], [1.95, 0.75, 4.34], [3.15, 4.11, 1.95], [5.18, 10.44, 5.59], [8.21, 5.66, 6.02], [4.14, 1.86, 3.37], [5.02, 5.46, 10.95], [4.87, 8.28, 9.61], [7.93, 0.75, 8.85], [9.83, 9.19, 9.09], [0.87, 2.12, 0.41], [7.67, 5.66, 9.78], [2.53, 4.33, 10.36], [8.68, 3.57, 8.06], [9.71, 0.72, 3.77], [6.66, 7.3, 0.78], [10.73, 6.95, 10.32], [1.75, 0.46, 9.19], [3.48, 4.23, 6.75], [6.1, 4.15, 7.39], [8.84, 6.94, 8.04]], "Ta": [[1.66, 10.06, 3.32], [3.24, 7.93, 8.6], [7.34, 1.64, 10.32], [1.38, 5.87, 10.36], [7.77, 5.19, 7.89], [3.97, 0.77, 5.01]], "Zr": [[9.7, 10.49, 5.38], [10.19, 7.13, 1.46], [5.06, 5.62, 6.32], [4.68, 2.67, 7.61], [0.7, 7.71, 4.98], [1.44, 4.55, 6.11], [2.49, 5.77, 2.9], [4.98, 0.33, 1.93], [4.28, 3.57, 0.2], [10.06, 3.13, 0.21], [10.74, 7.63, 8.2], [1.51, 2.58, 9.48], [4.67, 7.55, 0.62], [7.01, 5.22, 0.61], [10.01, 2.24, 7.3], [5.77, 3.19, 3.65], [7.67, 7.78, 6.33], [8.56, 1.7, 2.66], [1.81, 10.6, 7.28], [6.88, 10.96, 6.88]]}}, "density": {"method": "The volume that VASP's r²SCAN+rVV10 gave after the learned potential's quench.", "known_error": "It was 4% from the measured density (root mean square) in 45 oxide glasses and dense films.", "g_per_cm3": 5.96}, "thermal_conductivity": {"method": "Calculated by the harmonic theory of Allen and Feldman, in r²SCAN+rVV10 without spin, by our plane-wave PAW DFT code. That relaxed the cell's atoms again at its volume, to 0.003 eV/Å, and found its force constants by perturbation theory, at 500 eV and Γ. They were interpolated to 4×4×4 wavevectors, with the long-ranged forces of the Born charges. A mode's diffusivity sums its couplings to the others by the heat flux, and we gave that sum's delta function a Gaussian's standard deviation of 1.1 meV, which is four spacings of the lower half of the modes. The modes have Bose–Einstein statistics, and the structure is frozen at every temperature. Anharmonicity, the long free paths of sound waves, any electrons' heat and a film's interfaces are left out.", "known_error": "It usually reads low, and it failed its check on films. For about 55 bulk oxide glasses at room temperature, it gave a median 0.8 of the measured value, and 0.65 to 1.1 for eight in ten. About a quarter of those were measured as diffusivities, which we multiplied by our own heat capacities. For 19 oxide and nitride films the median was 0.8 too, but that range was 0.5 to 1.6, and it predicted the changes between one laboratory's films no better than assuming none. In–Zn and In–Ga–Zn oxides read 0.45 to 0.75, and no oxide of Hf or Zr could be checked. Other temperatures are nearly unchecked, and the cold values can be much lower still, as Si₃N₄'s was at 100 K.", "at_300_k_w_per_m_k": 0.814, "along_x_y_and_z_at_300_k_w_per_m_k": [0.807, 0.867, 0.768], "by_temperature_w_per_m_k": {"100 K": 0.4, "150 K": 0.559, "200 K": 0.674, "250 K": 0.756, "300 K": 0.814, "400 K": 0.886, "500 K": 0.926, "600 K": 0.95}}, "dielectric_response": {"method": "Perturbation theory in r²SCAN+rVV10 by our DFT code, on a shifted 2×2×2 mesh, with the ions' part from the harmonic modes at Γ. One soft mode can dominate that part in a cell.", "known_error": "These weren't themselves checked against measurements. In 356 oxide cells both constants were a median 2% above those of a method in VASP, whose static constant erred by about 25% against measured oxides. That one was 1.6 to 1.8 times too high for five of nine films with much La or Zr, and only 0.4 to 0.6 of the four highest measured constants, those of Nb₂O₅, SrTa₂O₆, LaLuO₃ and a bismuth borate.", "electronic_dielectric_constant": 4.35, "static_dielectric_constant": 20.6, "mean_born_charges_e": {"La": 4.32, "O": -2.52, "Ta": 5.42, "Zr": 5.14}}, "run_times": ["r²SCAN+rVV10 relaxation, perturbation theory with a field and Allen–Feldman sums in our DFT code (96 atoms): 619 s on 16 vCPUs (AMD EPYC)."]}